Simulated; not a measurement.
{"fragment": "cyclo[C(C(CH)(CH3))CHCHC(CH3)CHCH]", "formula": "C10H11", "face": "Ru(0001)", "about": "Part of a network of reactions for the thermal atomic layer deposition of Ru on itself. The slab was cut from the crystal at rev-vdW-DF2's lattice (a = 2.711, c = 4.276 Å), and is 6.4 Å thick, with its lowest 50% of atoms held. In rev-vdW-DF2's tests of this slab with Cl, CO and an adatom, a finer k-mesh than the energies' moved an energy of adsorption by up to 0.01 eV (0.5%), a wider cell (where the site was the same) by 0.01 eV (0.6%), and more held layers by 0.07 eV (3.3%), where the percentages are of those energies' mean size.", "method": "Plane-wave PAW DFT. rev-vdW-DF2 made the structures and vibrations, from starts that learned potentials proposed, and r²SCAN+rVV10, optB88-vdW and RPBE are single points on those structures. optB88-vdW is close kin to rev-vdW-DF2, so their agreement shows little, and RPBE has no dispersion, so it binds large fragments too weakly. A star marks what is adsorbed. Each fragment is alone in its cell on a clean face, where a film that grows is crowded and rough. Energies are electronic, with no zero-point energy unless they say so. The slab is Ru100, with its lowest 50 atoms held, in a cell of 1.59 nm² by 25 Å, with a dipole correction. Its k-mesh is 2×2 shifted for structures and 3×3 shifted for energies, which are extrapolated from a Gaussian smearing of 0.2 eV. Each energy had a search for lower electronic states. rev-vdW-DF2's also tested for a magnet, and the other methods have spin only where it found one. Free molecules and solids were relaxed in rev-vdW-DF2 too, in cells and meshes of their own, and each method has one cutoff for them and the slab. Atoms count as bonded within 1.22 times the sum of their covalent radii plus 0.1 Å, and hollows of different stacking aren't told apart. Wavenumbers are with the slab held still, so by the reduced mass the stretch of a bond to one of its atoms is too low, by up to about half where that atom is much the lighter.", "search": "The learned potential PET-MAD relaxed 112 starts, which were made by docking it at random sites. It then tried 96 changes to the lowest. Another learned potential relaxed 144 more starts. DFT relaxed 3 of the proposed structures.", "known_errors": ["Against 9 binding energies of H, O and small molecules on Ru, Rh and Ir, derived from measurements, the mean absolute error was 0.33 eV (29% of the mean size) in rev-vdW-DF2, 0.49 (43%) in r²SCAN+rVV10, 0.33 (29%) in optB88-vdW and 0.29 (25%) in RPBE. In rev-vdW-DF2, all of them were too strong. RPBE's error is mostly that of NH₃ and two alkanes, which it binds too weakly or not at all. In rev-vdW-DF2, 7 differences between them of over 0.2 eV (0.61 on average) were 25% off, and 100% had the right sign. So rev-vdW-DF2 missed our pass mark (0.2 eV and 25%, with differences under 50% off and 85% right in sign). Trends between faces are barely tested. No measured case had a halogen, a precursor or a large ligand, or was on Mo or a compound.", "A random 75 early fragments were searched again, about three times as hard and from another seed. In rev-vdW-DF2 that found a state over 0.1 eV lower (3% of a mean formation energy) in 6 of them, by at most 0.8 eV. The larger ones among them had had about 50 to 65 starts on PET-MAD, where later ones have 112."], "first_starts_that_became_something_else_on_PET-MAD": {"cyclo[C(C(CH)(CH3))CCHC(CH3)CHCH]* + H*": 5, "cyclo[C(C(CH)(CH3))CHCC(CH3)CHCH]* + H*": 2, "[CH3][C]1[CH][CH]2[CH][C]1[CH][CH][C]2[CH3]*": 2, "[CH3][C]1[CH][CH][C]2[C]([CH3])[CH][CH]2[CH]1*": 1, "others": 2}, "formation_energy_eV": {"reaction": "10 CH4(g) → cyclo[C(C(CH)(CH3))CHCHC(CH3)CHCH]* + 14.5 H2(g)", "rev-vdW-DF2": 6.37, "r²SCAN+rVV10": 7.24, "optB88-vdW": 6.62, "RPBE": 10.4, "range": "4.03 eV, 53% of their mean size (0.87 eV without RPBE)", "signs": "agree"}, "in_rev-vdW-DF2": {"bonded": "C to 3 Ru; C to 1 Ru (×5)", "bonds_to_the_slab_Å": {"C1–Ru(s)": [2.06, 2.2, 2.37], "C3–Ru(s)": [2.19], "C9–Ru(s)": [2.13], "C13–Ru(s)": [2.17], "C18–Ru(s)": [2.49], "C20–Ru(s)": [2.17]}, "own_bonds_Å": {"C1–C3": 1.45, "C3–C4": 1.51, "C3–C8": 1.47, "C8–C9": 1.45, "C9–C11": 1.45, "C11–C13": 1.45, "C13–C14": 1.51, "C13–C18": 1.45, "C8–C20": 1.46, "C18–C20": 1.44}, "bader_charge_e": -0.73, "bader_charges_e": {"C1": -0.38, "C3": -0.08, "C4": 0.03, "C8": -0.07, "C9": -0.11, "C11": -0.12, "C13": -0.07, "C14": 0.03, "C18": -0.11, "C20": -0.12}, "work_function_eV": {"clean": 5.29, "with_it": 4.39}, "d_band_centre_of_the_bonded_atoms_when_clean_eV": -1.46, "largest_move_of_a_slab_atom_Å": 0.08, "wavenumbers_cm-1": "77 91 124 173 189 197 238 248 256 275 317 334 351 401 472 494 507 529 567 574 637 671 739 748 753 784 847 856 914 936 953 990 1001 1015 1047 1083 1104 1135 1206 1245 1271 1284 1321 1351 1353 1364 1383 1406 1421 1424 1427 1430 2565 2889 2913 2945 2950 2967 2983 2998 3005 3053 3079", "poses_and_their_eV_above_it_on_the_structures_mesh": [["C to 3 Ru; C to 1 Ru (×5)", 0.0], ["C to 3 Ru; H to 1 Ru; C to 1 Ru (×6)", 0.09], ["C to 3 Ru; C to 1 Ru (×7)", 0.29]], "structure_Å": "C1 0.00 0.00 1.59; H2 -0.84 0.63 2.02; C3 0.02 -1.31 2.20; C4 -1.06 -1.72 3.17; H5 -1.97 -1.12 3.00; H6 -0.73 -1.56 4.21; H7 -1.35 -2.78 3.06; C8 1.23 -2.15 2.10; C9 2.54 -1.53 2.13; H10 2.62 -0.51 2.50; C11 3.73 -2.35 2.08; H12 4.68 -1.86 2.37; C13 3.68 -3.79 2.20; C14 4.77 -4.50 2.98; H15 4.79 -5.58 2.75; H16 4.59 -4.38 4.07; H17 5.76 -4.08 2.75; C18 2.36 -4.39 2.16; H19 2.28 -5.44 2.47; C20 1.16 -3.60 2.19; H21 0.26 -4.06 2.60; Ru(s) -0.26 -1.54 0.03; Ru(s) -1.58 0.84 0.03; Ru(s) 1.12 0.82 0.07; Ru(s) 2.54 -1.49 0.00; Ru(s) 3.88 -3.89 0.05; Ru(s) 1.12 -3.92 0.05"}, "run_times": ["a search for a fragment's poses with the learned potential PET-MAD (121 atoms): 798 s on 16 vCPUs (AMD EPYC).", "relaxations with a learned potential, and not DFT (121 atoms): 27 s on one shared H100.", "rev-vdW-DF2 relaxation of a slab, 4 runs (100 to 121 atoms): 82 to 306 s each on 16 vCPUs (AMD EPYC).", "rev-vdW-DF2 single point on a slab, with a search for lower electronic states, 3 runs (100 to 121 atoms): 47 to 1,076 s each on 16 vCPUs (AMD EPYC).", "r²SCAN+rVV10 single point on a slab, with a search for lower electronic states, 2 runs (100 to 121 atoms): 266 to 412 s each on 16 vCPUs (AMD EPYC).", "optB88-vdW single point on a slab, with a search for lower electronic states, 2 runs (100 to 121 atoms): 78 to 164 s each on 16 vCPUs (AMD EPYC).", "RPBE single point on a slab, with a search for lower electronic states, 2 runs (100 to 121 atoms): 54 to 109 s each on 16 vCPUs (AMD EPYC).", "rev-vdW-DF2 force constants of an adsorbate by finite differences in the DFT code, 4 runs (121 atoms): 1,221 to 1,418 s each on 16 vCPUs (AMD EPYC)."]}